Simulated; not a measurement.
{"formula": "SrPd3Ag9", "space_group": "C2/m", "property": "Bader charges", "method": {"name": "r²SCAN, with Bader's analysis of the density", "program": "our DFT code", "known_error": "In our tests on over 100 crystals, our DFT code's and VASP's mean charges of an element differed by 0.01 e in the median, and by about 0.3 e at most, in perchlorates, where our DFT code's match a calculation with all the electrons."}, "notes": ["Sites are numbered by element in the order of the structure's list, and are given only where an element's atoms differ by 0.05 e or more.", "A Bader charge is not an oxidation state: in a salt it's usually smaller, and in an alloy it also counts how the atoms share the space.", "Our own script averages the atoms' charges, and gives any maximum of the density on a bond between two like atoms of a non-metal or metalloid to those atoms.", "Electrons between the atoms, as in an electride, count as an atom's unless the density has a maximum there."], "values": {"mean_charges_e": {"Sr": 1.46, "Pd": -0.35, "Ag": -0.05}, "charges_of_unlike_sites_e": {"Ag1": -0.08, "Ag2": -0.1, "Ag3": 0.01}, "mean_basin_volumes_Å3": {"Sr": 18.8, "Pd": 18.2, "Ag": 18.7}}, "structure": {"cell": {"a": 5.472, "b": 13.243, "c": 7.16, "beta": 111.38}, "sites": [["Sr", "2a", 0, 0, 0], ["Pd", "2c", 0, 0, 0.5], ["Pd", "4e", 0.25, 0.25, 0], ["Ag", "2d", 0, 0.5, 0.5], ["Ag", "8j", 0.1102, 0.3886, 0.2213], ["Ag", "8j", 0.1607, 0.1772, 0.3481]], "relaxed_in": "r²SCAN", "starting_structure": "a calculated one from the Alexandria database"}, "ground_state": {"method": "r²SCAN", "program": "our DFT code", "energy_above_hull_meV_per_atom": 23, "magnetic_order": "none"}, "run_times": {"this_property": ["Our DFT code, r²SCAN single point with Bader charges (13 atoms, 420 k-points): 32 s on 16 vCPUs (Intel Xeon)."]}}